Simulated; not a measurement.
{"formula": "Fe3Sn", "space_group": "I4/mmm", "property": "optical response and colour of a metal", "method": {"name": "r²SCAN", "program": "dft", "known_error": "In our tests on 21 metals, its reflectance near 633 nm missed the measured one by 4 percentage points in the median, but by 19 to 28 in copper, TiN and AuAl₂, and in an earlier test by 38 in VN."}, "notes": ["The spectrum is that of independent particles, without local fields or spin–orbit coupling. The free electrons' damping isn't calculated, but taken as 0.1 eV. The transitions between bands are smeared by 0.1 eV, and their lifetimes, which would smooth peaks and dips, are left out.", "A reflectance is a flat surface's at normal incidence, and the colour is that of its mirror reflection in daylight. They and ε are means over polarisations. The film is free-standing and has that mean ε, and the sunlight is AM1.5G. The sphere is far smaller than the wavelength, and a value for a range is a mean over photon energy. The dip is the lowest clear local minimum from 390 to 750 nm, and its place is only rough.", "These are the figures of the magnetic order that is given, and can change much with that order. The plasma energy and colour can be far off if the moments are false.", "The lowest plasmon is taken as the first energy at which ε₁ rises through zero with an ε₂ under 2, or under 5 if that zero is sharp. The strongest peak of energy loss can lie far higher. Over 8 eV ε₁ often grazes zero, so the plasmon can be many eV wide, and another zero could have counted. Its energy hasn't been tested against measurement.", "The remaining notes are on the crystal's structure and ground state.", "r²SCAN puts the magnetic metals Cr, Fe and Co too low in energy beside many of their compounds, so one that has been made can seem unstable, most of all where that element is among its competing phases. r²SCAN puts grey tin, the reference for Sn, about 0.1 eV per atom too far below white tin, the metal (against the real difference in Mehl et al., arXiv:2010.07168). So a metal's formation energy can be about 0.1 eV too high for each Sn atom, as our fit to measured intermetallics also finds, with a wide scatter. That changes its energy above the hull only where elemental Sn is a competing phase.", "r²SCAN can give a metal moments that are too large, or that the real one lacks, and can choose the wrong order."], "values": {"unscreened_plasma_energy_of_free_electrons_eV": 6.23, "polarisation_of_plasmon_and_onset": "none, as they are those of the mean ε", "lowest_plasmon_eV": 16.91, "interband_onset_eV": null, "reflectance_percent": {"450 nm": 50, "550 nm": 48, "633 nm": 53, "650 nm": 55}, "permittivity_at_633_nm": {"ε1": -3.7, "ε2": 13}, "dip_in_reflectance": {"wavelength_nm": 510, "reflectance_percent": 45}, "interband_ε2": {"0.5 eV": 32, "0.75 eV": 24, "1 eV": 16, "1.25 eV": 22, "1.5 eV": 17, "2 eV": 12, "3 eV": 13, "5 eV": 7.3}, "plasmonic_quality_−ε1/ε2_at_633_nm": 0.28, "colour_CIELAB": {"L*": 75, "a*": 4, "b*": -2, "C*": 5}, "sunlight_absorbed_by_an_opaque_piece_percent": 38, "daylight_through_a_10_nm_film_percent": 32, "width_of_hyperbolic_range_eV": 0.0, "absorption_of_a_small_sphere_in_water_um2_per_um3": {"400 to 700 nm": 18, "700 to 1350 nm": 6.3}, "mean_interband_ε2_from_800_to_2500_nm": 21}, "structure": {"cell": {"a": 3.99, "c": 6.988}, "sites": [["Fe", "2a", 0, 0, 0], ["Fe", "4d", 0, 0.5, 0.25], ["Sn", "2b", 0, 0, 0.5]], "relaxed_in": "r²SCAN", "starting_structure": "a calculated one from the Open Quantum Materials Database"}, "ground_state": {"method": "r²SCAN", "program": "dft", "energy_above_hull_meV_per_atom": 119, "magnetic_order": "ferromagnetic"}, "notes_on_the_results": {"notes": ["The mean ε₁ first rises through zero at 2.35 eV, but with an ε₂ of 13 that is too damped to count as a plasmon. The lowest zero that is sharp, or has little loss, is the plasmon at 16.91 eV.", "The mean ε₂ of the transitions between bands is already over 1 at 0.3 eV, the lowest energy that is looked at, so no onset is given. A clear window, in which it stays under 1 just above the plasmon, is looked for only where the plasmon lies under 5 eV.", "At 633 nm, depending on the polarisation, it reflects 51% across c and 56% along c, a contrast of 5 points.", "The absorption of a small sphere of it in water has no strong, clear peak between 0.5 and 5 eV, but rises to 53 μm² per μm³ by 5 eV. The sphere's plasmon needs ε₁ near −3.5 and a small ε₂.", "From 6.71 eV to 7.23 eV, ε₁ is negative for one polarisation and positive for another, and that is the widest of several such stretches. But to count as hyperbolic it has to be larger in size than ε₂ in both, and no such range is 0.05 eV wide. Within that stretch it comes nearest at 6.96 eV, where ε is 0.87 + 7.0i across c and −0.95 + 7.6i along c.", "The remaining notes are on the crystal's structure and ground state.", "Another structure of this formula, a measured one (COD 1538363) in space group P6_3/mmc, lies 54 meV per atom below the crystal."]}, "run_times": {"this_property": ["r²SCAN single point with independent-particle optics (4 atoms, 3,888 k-points, 972-point k-mesh for the optics, 69 bands, k·p interpolation between the k-points, spin-polarised): 79 s on 4 vCPUs (AMD EPYC)."]}}